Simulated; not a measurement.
{"what": "The passage of one Ca atom through monolayer 1H-WS₂ with a vacancy of one W and three of its S neighbours (cut from the upper face).", "series": ["Metals through monolayer 1H-WS₂ with a vacancy of one W and three of its S neighbours (cut from the upper face) (the metal changes)", "Ca through openings in monolayer 1H-WS₂ (the opening changes)"], "method": "Plane-wave PAW DFT in our DFT code, with a smooth cutoff about 330 eV, Gaussian smearing of 0.01 eV, a dipole correction and a search for lower electronic states at each minimum and top. Structures, and every value that names no other method, are from r²SCAN+rVV10 on Γ alone, at its own lattice constant. The values of HSE06+rVV10, rev-vdW-DF2, RPBE are single points at those structures, and not their own minima or saddles. HSE06's rVV10 has our DFT code's own fitted damping. RPBE has no dispersion. Each value under energies includes the change that r²SCAN+rVV10 gave on a Γ-centred 3×3 k-mesh. The periodic cell is neutral, with one guest, and the sheet free-standing, with no substrate, metal film or field. Energies are static, with no zero-point or thermal terms, and with collinear spin and no spin–orbit coupling.", "search": "The learned potential PET-MAD-S 1.6 proposed the structures: it dropped the atom on up to ten spots of each face (or of one, where they're alike) and put it at 16 random places in the sheet, all within 2.4 Å of the defect's middle, and relaxed 11 ways through, of which 1 had its minima relaxed in DFT. The minima and tops given here were then relaxed in r²SCAN+rVV10, with every atom free and the cell fixed, the tops by a climbing elastic band. The atom was also dropped into the widest channel in r²SCAN+rVV10 itself. The path is the lowest over all those hops, which may be joined through copies by symmetry. Hops that looked far lower than the highest weren't climbed. No path was tried on which the atom stays behind in place of one of the sheet's, so a lower route may exist. The landings and the path were chosen on the coarser k-mesh. In choosing the deepest minimum, one more within 0.15 eV of the lowest was also compared on the finer one.", "lab_check": "The barriers are unchecked, as we found no measured one for a metal's passage through a known opening. Against related measurements, mostly on supported sheets or bulk crystals, r²SCAN+rVV10 missed two of our marks. Taking a top under the free atom's energy plus 0.3 eV as passable, it gave 4 of 5 reported outcomes (3 of them inferred with DFT's help), but not the only one that was blocked, Au at bilayer silica. For K on graphene it gave a binding 46% (0.46 eV) stronger, and a height just over 7% lower, than those on graphite, against marks of 25% and 7%. It met our marks on 6 bond lengths in graphene's holes (1.2% off on average; 4 are EXAFS fits of N-doped carbon powders) and on adatoms' sites and magnetism (5 of 6 right, but not Co's site).", "known_errors": "The search can miss a lower path or minimum. A second one, with other random starts and twice the effort, moved 5 of 58 random cases' barriers by over 0.1 eV: one down by 0.4 eV (53%), and four up by 8 to 14%. Another learned potential led DFT to a barrier over 0.1 eV lower in 2 of 27 (by 4 to 5%), and to such a deeper minimum in 1 of 28 (by 7% of its binding). Cells about twice as large moved 10 barriers by 0.05 eV on average (1.5% of their mean, but 45% of the smallest), and their binding energies by up to 7%, though the cases that depend most on the k-mesh weren't among them. In 4 cases VASP, on the same structures, differed by up to 0.02 eV in the barrier (at most 8%) and up to 0.13 eV in the binding energy (29% of that one).", "definitions": "A minimum counts if the guest has pulled none of the sheet's atoms from its place and lies within 3.2 Å of the defect's axis, or else only where no other was found. A landing is the lowest such one that an atom dropped from that side relaxed into, which can lie within the sheet, or at which the proposed paths stopped at over 2.1 Å from the middle on that side, if the way from there has the same top. A barrier is the path's top over that landing, so it leaves out the energy to get away again afterwards. The binding energy is the free atom's and the empty sheet's, less that of the deepest minimum that counts, which needn't lie on the path. A height is over the sheet's middle plane, as that lies about the atom. The solid metal is fcc Ca.", "empty_sheet": {"cell": "W26S51", "unstrained_lattice_constant_A": 3.17, "faces_are_alike": false, "widest_straight_channel_radius_to_the_nuclei_A": 1.7, "cell_moment_muB": {"r²SCAN+rVV10": 0.0, "HSE06+rVV10": 0.0, "rev-vdW-DF2": 0.0, "RPBE": 0.0}, "highest_filled_and_lowest_empty_level_from_the_upper_vacuum_eV": {"r²SCAN+rVV10": [-5.67, -4.69], "HSE06+rVV10": [-5.92, -4.55]}, "about": "This is the lowest form that was found from starts near the plain cut. One whose atoms have hopped to other sites could be lower.", "largest_move_as_the_opening_relaxed_A": 2.45, "rebuilt": "Its lowest form that was found, which is used here, has moved one S from a height of -1.6 to 0.8 Å."}, "free_atom_moment_muB": {"r²SCAN+rVV10": 0.0, "HSE06+rVV10": 0.0, "rev-vdW-DF2": 0.0, "RPBE": 0.0}, "outcome": "In r²SCAN+rVV10 the opening holds the atom 3.0 eV more tightly than the perfect sheet does, so getting away costs more than passing.", "energies": {"barrier_from_above_eV": {"r²SCAN+rVV10": 1.2, "HSE06+rVV10": 1.17, "rev-vdW-DF2": 1.18, "RPBE": 1.18}, "barrier_from_below_eV": {"r²SCAN+rVV10": 1.16, "HSE06+rVV10": 1.09, "rev-vdW-DF2": 1.03, "RPBE": 1.09}, "binding_energy_eV": {"r²SCAN+rVV10": 4.22, "HSE06+rVV10": 4.05, "rev-vdW-DF2": 3.84, "RPBE": 3.25}, "top_over_the_free_atom_eV": {"r²SCAN+rVV10": -3.02, "HSE06+rVV10": -2.88, "rev-vdW-DF2": -2.65, "RPBE": -2.07}, "deepest_minimum_over_the_solid_metal_eV": {"r²SCAN+rVV10": -1.98}, "top_over_the_solid_metal_eV": {"r²SCAN+rVV10": -0.78}, "deepest_minimum_over_an_adatom_on_the_perfect_sheet_eV": {"r²SCAN+rVV10": -3.01, "HSE06+rVV10": -3.09, "rev-vdW-DF2": -2.97, "RPBE": -3.0}, "top_over_an_adatom_on_the_perfect_sheet_eV": {"r²SCAN+rVV10": -1.81, "HSE06+rVV10": -1.92, "rev-vdW-DF2": -1.79, "RPBE": -1.82}}, "agreement": {"barrier_from_above": "The 4 functionals span 0.03 eV (3% of r²SCAN+rVV10's value), and agree on the sign.", "binding_energy": "The 4 functionals span 0.97 eV (23% of r²SCAN+rVV10's value), and agree on the sign.", "top_over_the_free_atom": "The 4 functionals span 0.95 eV (31% of r²SCAN+rVV10's value), and agree on the sign."}, "rates": {"about": "log₁₀ of the passages a second of an atom at the upper landing, by Arrhenius's law with an assumed, and not calculated, attempt frequency of 10¹³ per second. It leaves out getting away on the far side, and the atom's leaving by easier ways.", "at_100_C": {"r²SCAN+rVV10": -3.2, "HSE06+rVV10": -2.8, "rev-vdW-DF2": -2.9, "RPBE": -2.9, "spread_in_decades": 0.4}, "at_400_C": {"r²SCAN+rVV10": 4.0, "HSE06+rVV10": 4.2, "rev-vdW-DF2": 4.2, "RPBE": 4.2, "spread_in_decades": 0.2}}, "landing_from_above": {"height_A": 1.07, "nearest_neighbours_A": {"S": [2.55, 2.94, 2.94, 2.94], "W": [3.1, 3.1, 3.48, 3.48]}, "guest_hirshfeld_moment_muB": 0.0, "guest_bader_charge_e": 1.42, "largest_move_of_a_sheet_atom_A": 1.08, "cell_moment_muB": {"r²SCAN+rVV10": 0.0, "HSE06+rVV10": 0.0, "rev-vdW-DF2": 0.0, "RPBE": 0.0}, "highest_filled_and_lowest_empty_level_from_the_upper_vacuum_eV": {"r²SCAN+rVV10": [-5.39, -4.75], "HSE06+rVV10": [-5.61, -4.65]}}, "landing_from_below": {"height_A": -2.51, "nearest_neighbours_A": {"S": [2.66, 2.74, 2.89], "W": [3.16, 3.35]}, "guest_hirshfeld_moment_muB": 0.0, "guest_bader_charge_e": 1.51, "largest_move_of_a_sheet_atom_A": 0.67, "cell_moment_muB": {"r²SCAN+rVV10": 0.0, "HSE06+rVV10": 0.0, "rev-vdW-DF2": 0.0, "RPBE": 0.0}, "highest_filled_and_lowest_empty_level_from_the_upper_vacuum_eV": {"r²SCAN+rVV10": [-5.38, -4.8], "HSE06+rVV10": [-5.62, -4.67]}}, "top_of_the_path": {"height_A": -0.4, "nearest_neighbours_A": {"S": [2.56, 2.56, 2.64], "W": [3.22, 3.22, 3.29, 3.29, 3.31, 3.32]}, "guest_hirshfeld_moment_muB": 0.0, "guest_bader_charge_e": 1.37, "largest_move_of_a_sheet_atom_A": 0.84, "cell_moment_muB": {"r²SCAN+rVV10": 0.0, "HSE06+rVV10": 0.0, "rev-vdW-DF2": 0.0, "RPBE": 0.0}, "highest_filled_and_lowest_empty_level_from_the_upper_vacuum_eV": {"r²SCAN+rVV10": [-5.69, -5.27], "HSE06+rVV10": [-5.95, -5.14]}, "energy_of_bending_the_sheet_alone_eV": 1.96}, "path": {"about": "From above to below, in r²SCAN+rVV10, without the finer mesh. Energies count from the landing from above, and the images' include the smearing's entropy.", "steps": [{"minimum_eV": 0.0, "height_A": 1.07, "nearest_neighbours_A": {"S": [2.55, 2.94, 2.94, 2.94], "W": [3.1, 3.1, 3.48, 3.48]}}, {"hop": "climbed", "top_eV": 1.2, "images_height_A": [1.07, 0.8, 0.22, -0.4, -1.33, -2.02, -2.51], "images_eV": [0.0, 0.19, 1.0, 1.23, 0.78, 0.29, 0.05], "images_cell_moment_muB": [0, 0, 0, 0, 0, 0, 0]}, {"minimum_eV": 0.05, "height_A": -2.51, "nearest_neighbours_A": {"S": [2.66, 2.74, 2.89], "W": [3.16, 3.35]}}], "crosses_this_far_from_the_axis_A": 0.3}, "structures": {"about": "Cartesian positions in Å, from r²SCAN+rVV10, of the guest and of 24 of the sheet's atoms about its way.", "cell": [[14.265, 8.236, 0.0], [-14.265, 8.236, 0.0], [0.0, 0.0, 17.0]], "empty": ["W 3.17 0.02 -0.01", "S 4.71 -0.87 1.56", "S 4.72 -0.92 -1.58", "S -2.96 1.71 1.44", "S -3.17 1.83 -1.69", "S 1.16 -0.67 0.84", "W -1.57 2.78 -0.19", "S 0.06 1.61 -1.25", "S -1.55 4.51 1.47", "W 1.62 2.80 -0.10", "S 3.09 1.85 1.53", "S 3.17 1.78 -1.62", "S 1.56 4.56 1.51", "W -1.62 -2.80 -0.10", "S -0.05 -3.60 1.53", "S 0.05 -3.64 -1.62", "W 1.57 -2.75 -0.01", "S 3.10 -3.64 1.56", "S 3.16 -3.63 -1.58", "S -3.17 -3.63 1.51", "S -3.15 -3.70 -1.64", "S -4.68 -0.91 1.47", "W -3.19 -0.04 -0.19", "S -1.36 -0.86 -1.25"], "landing_from_above": ["Ca -0.45 0.26 1.17", "W 3.20 -0.10 0.10", "S 4.81 -0.90 1.61", "S 4.70 -0.96 -1.54", "S -2.99 1.73 1.44", "S -3.16 1.83 -1.71", "S 1.71 -0.99 1.71", "W -1.57 2.81 -0.19", "S 0.06 1.64 -1.37", "S -1.55 4.55 1.45", "W 1.53 2.82 -0.12", "S 3.03 1.84 1.53", "S 3.11 1.67 -1.54", "S 1.53 4.59 1.49", "W -1.68 -2.73 -0.11", "S -0.08 -3.55 1.53", "S 0.11 -3.53 -1.54", "W 1.69 -2.72 0.10", "S 3.19 -3.72 1.61", "S 3.18 -3.58 -1.54", "S -3.21 -3.62 1.49", "S -3.17 -3.69 -1.66", "S -4.72 -0.93 1.46", "W -3.21 -0.05 -0.19", "S -1.39 -0.87 -1.37"], "landing_from_below": ["Ca 0.93 -0.80 -2.31", "W 3.16 -0.04 0.06", "S 4.75 -0.88 1.61", "S 4.73 -0.96 -1.52", "S -3.00 1.66 1.42", "S -3.19 1.84 -1.70", "S 1.23 -0.74 1.20", "W -1.58 2.75 -0.15", "S 0.04 1.50 -1.12", "S -1.55 4.51 1.49", "W 1.62 2.76 -0.06", "S 3.10 1.84 1.58", "S 3.13 1.69 -1.59", "S 1.55 4.56 1.52", "W -1.71 -2.68 -0.23", "S -0.14 -3.49 1.44", "S 0.13 -3.49 -1.60", "W 1.71 -2.67 0.11", "S 3.18 -3.68 1.63", "S 3.22 -3.60 -1.52", "S -3.17 -3.56 1.43", "S -3.21 -3.72 -1.71", "S -4.67 -0.94 1.43", "W -3.19 -0.06 -0.24", "S -1.68 -0.97 -1.83"], "top_of_the_path": ["Ca 0.04 -0.03 -0.45", "W 3.20 -0.08 0.18", "S 4.81 -0.90 1.70", "S 4.71 -0.97 -1.45", "S -2.72 1.57 1.24", "S -3.14 1.82 -1.79", "S 1.53 -0.88 1.57", "W -1.48 2.92 -0.36", "S 0.05 2.09 -1.88", "S -1.51 4.51 1.40", "W 1.54 2.89 -0.19", "S 2.99 1.91 1.52", "S 3.11 1.67 -1.54", "S 1.51 4.59 1.47", "W -1.73 -2.78 -0.19", "S -0.16 -3.55 1.53", "S 0.11 -3.53 -1.54", "W 1.67 -2.73 0.18", "S 3.19 -3.71 1.70", "S 3.19 -3.59 -1.45", "S -3.22 -3.60 1.47", "S -3.24 -3.78 -1.70", "S -4.66 -0.95 1.40", "W -3.27 -0.18 -0.36", "S -1.78 -1.09 -1.88"]}, "run_times": ["relaxation with r²SCAN+rVV10 in our DFT code (3 atoms): 5 s on 8 vCPUs (AMD EPYC).", "starting structures, relaxed by the learned potential PET-MAD-S 1.6 (77 atoms): 60 s on 4 vCPUs (AMD EPYC).", "r²SCAN+rVV10 relaxations in our DFT code, with searches for lower electronic states, 30 runs (77 to 78 atoms): 67 to 841 s each on 16 vCPUs (AMD EPYC, Intel Xeon).", "a search for resting places and paths, by the learned potential PET-MAD-S 1.6 (78 atoms): 888 s on 8 vCPUs (AMD EPYC).", "r²SCAN+rVV10 climbing elastic band in our DFT code, with a search for lower electronic states at its top (78 atoms): 595 s on 16 vCPUs (Intel Xeon).", "single points in our DFT code, with searches for lower electronic states, by r²SCAN+rVV10, rev-vdW-DF2, RPBE, 6 runs (1 to 78 atoms): 56 to 1,302 s each on 16 vCPUs (AMD EPYC, Intel Xeon, Intel Xeon 6975P-C).", "HSE06+rVV10 single point in our DFT code, started from r²SCAN+rVV10's, with searches for lower electronic states, 3 runs (78 atoms): 39 to 48 s each on one H100.", "single points in our DFT code, with searches for lower electronic states, by r²SCAN+rVV10 (77 atoms): 424 s on 16 vCPUs (AMD EPYC).", "HSE06+rVV10 single point in our DFT code, started from r²SCAN+rVV10's, with searches for lower electronic states, 2 runs (1 to 77 atoms): 23 to 36 s each on one H200.", "r²SCAN+rVV10 relaxation of the solid metal in our DFT code (1 atoms): 32 s on 8 vCPUs (AMD EPYC)."]}